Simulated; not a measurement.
{"formula": "TbIrSi3", "space_group": "I4mm", "property": "surface energy and work function", "of": {"face": "(0 0 1)", "terminations": ["Tb, with Si at 0.81 Å beneath it as cut", "Ir, with 2 Si at 1.10 Å beneath it as cut"]}, "method": {"name": "r²SCAN on a slab", "program": "our DFT code", "known_error": "In our r²SCAN tests, work functions were 0.2 eV too low on average and up to 0.7 (37 faces of 16 crystals), and five elements' mean surface energies within 21% of measurement; compounds' are untested."}, "notes": ["The surface stress is rough: in our test on one face of a metal, it went from 0.8 to 1.9 N/m with the mesh and the thickness.", "The cut breaks 22.9 Tb–Ir (3.32 Å), 22.9 Tb–Si (3.35 Å) and 5.7 Ir–Si (2.32 Å) bonds per nm², for the two new faces together.", "The slab's two sides differ, so its energy and stress are their means, and any pair of numbers is in the order of the terminations.", "The slab is bare and stoichiometric. A learned potential (PET-OMat) chose its cut and starting positions, from which r²SCAN relaxed it, with its middle held. A reconstruction may have been missed, and no other thickness was tried.", "The values leave out spin–orbit coupling.", "The remaining notes are on the crystal's structure and ground state.", "Tb is calculated as trivalent, with its 4f electrons held in the core, so their moment and levels are left out. Its PAW file is pslibrary's, regenerated with an added f projector that was set by agreement with VASP.", "The ground state's values with spin–orbit coupling are our DFT code's without it, plus the changes that VASP finds in r²SCAN, since our DFT code can't add it with our PAW files that hold 4f electrons in the core."], "values": {"mean_surface_energy_J_per_m2": 1.75, "work_function_eV": [3.44, 4.62], "mean_tensile_surface_stress_averaged_over_directions_N_per_m": 1.4, "outer_atoms_move_out_from_slab_middle_A": [{"Tb": -0.28}, {"Ir": -0.11}]}, "structure": {"cell": {"a": 4.176, "c": 9.78}, "sites": [["Tb", "2a", 0, 0, 0], ["Ir", "2a", 0, 0, 0.3447], ["Si", "2a", 0, 0, 0.5824], ["Si", "4b", 0, 0.5, 0.2327]], "relaxed_in": "r²SCAN", "starting_structure": "a calculated one from the Materials Project", "slab": {"atoms": 30, "thickness_A": 14.7, "surface_cell": {"a": 5.91, "b": 5.91, "gamma": 90.0}}}, "ground_state": {"method": "r²SCAN", "program": "our DFT code", "energy_above_hull_meV_per_atom": 0, "magnetic_order_without_4f_moments": "none"}, "notes_on_the_results": {"notes": ["Relaxing forms new Si–Si bonds of 2.50 Å, and doubles the face's cell."]}, "run_times": {"this_property": ["The learned potential PET-OMat, first guess at the structure, which DFT may not use (5 atoms): 6 s on 4 vCPUs (AMD EPYC).", "The learned potential PET-OMat, screening and relaxations of candidate slabs, 3 runs (at most 112 atoms): from 29 s (1 face) to 2.4 min (12 faces) on 16 vCPUs, summing to 3.4 min.", "Our DFT code, r²SCAN relaxation in a fixed cell, 4 runs (cell with vacuum): from 17 s (30 atoms, 49 k-points, 5 steps) to 2.4 min (40 atoms, 35 k-points, 5 steps) on 16 vCPUs, summing to 4.5 min.", "Our DFT code, r²SCAN single point, 7 runs: from 27 s (5 atoms, 2,496 k-points) to 1.8 min (40 atoms, 70 k-points, cell with vacuum) on 16 vCPUs (Intel Xeon), summing to 6.1 min.", "Our DFT code, r²SCAN single point (5 atoms, 2,873 k-points): 1.9 min on 4 vCPUs (AMD EPYC).", "Together these used 3.9 vCPU-hours.", "These runs were for 4 cuts of its faces together."]}}